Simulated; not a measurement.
{"formula": "Rb2YGaSi4O12", "space_group": "C2/c", "property": "effective masses", "method": {"name": "r²SCAN without spin–orbit coupling or phonons, as the bare bands' conductivity masses, averaged over each edge's carriers at 300 K", "program": "The DFT code and BoltzTraP2 26.3.1", "known_error": "We have no test on bands as narrow as its holes', whose masses depend strongly on the functional, and whose real carriers often hop as small polarons, while in our tests the electrons' masses of 12 semiconductors were 8% off HSE06's."}, "notes": ["A carrier's mass is the harmonic mean over directions.", "The distance to the next band is the least at one k-point, among the states within 0.1 eV of the edge.", "A density-of-states mass gives the effective density of states at 300 K, and can lie under the conductivity mass where a band isn't parabolic.", "Values are capped at 50 mₑ. A heavier mass is only rough, and the interpolation's noise can make it far too light.", "The remaining notes are on the crystal's structure and ground state.", "The gap in r²SCAN is typically 20 to 30% too narrow, by our tests."], "structure": {"cell": {"a": 26.933, "b": 7.27, "c": 14.881, "beta": 123.23}, "sites": [["Rb", "8f", 0.0352, 0.2341, 0.4537], ["Rb", "8f", 0.191, 0.006, 0.9654], ["Y", "8f", 0.2312, 0.2178, 0.7503], ["Ga", "8f", 0.0696, 0.2017, 0.7253], ["Si", "8f", 0.0623, 0.2732, 0.922], ["Si", "8f", 0.1198, 0.1402, 0.161], ["Si", "8f", 0.1634, 0.4758, 0.2973], ["Si", "8f", 0.1686, 0.4707, 0.5102], ["O", "8f", 0.0054, 0.3298, 0.6204], ["O", "8f", 0.0667, 0.1384, 0.8405], ["O", "8f", 0.0724, 0.0081, 0.1632], ["O", "8f", 0.0928, 0.1569, 0.0327], ["O", "8f", 0.0981, 0.4639, 0.9411], ["O", "8f", 0.1132, 0.3425, 0.2031], ["O", "8f", 0.1416, 0.3107, 0.7733], ["O", "8f", 0.1734, 0.2927, 0.5777], ["O", "8f", 0.1786, 0.4044, 0.4138], ["O", "8f", 0.1878, 0.0749, 0.2272], ["O", "8f", 0.2124, 0.3623, 0.0763], ["O", "8f", 0.2228, 0.4807, 0.2968]], "relaxed_in": "r²SCAN", "starting_structure": "a measured one from the Crystallography Open Database"}, "values": {"electron_mass_mₑ": 0.55, "electron_masses_by_direction_mₑ": {"at 13° from c": 0.51, "along b": 0.56, "at 13° from the normal to the bc plane": 0.59}, "electron_density_of_states_mass_mₑ": 0.54, "effective_density_of_conduction_states_at_300_K_per_cm3": 1e+19, "conduction_bottom_at": "Γ", "distance_to_the_next_conduction_band_eV": 0.7, "hole_mass_mₑ": 16, "hole_masses_by_direction_mₑ": {"along b": 6.2, "along c": 37, "normal to the bc plane": "over 50"}, "hole_density_of_states_mass_mₑ": 10, "effective_density_of_valence_states_at_300_K_per_cm3": 8.5e+20, "valence_top_at": "Γ", "distance_to_the_next_valence_band_eV": 0.0}, "ground_state": {"method": "r²SCAN", "program": "dft", "energy_above_hull_meV_per_atom": 0, "magnetic_order": "none"}, "notes_on_the_results": {"notes": ["Holes, whose edge lies at Γ: 6.15 mₑ along b, 37.3 along c and over 2200 normal to the bc plane, with a harmonic mean of 15.8. Their density-of-states mass, with all bands and valleys, is 10.5 mₑ. At the edge's own wavevector, the next band lies 0.02 eV lower. Among the states within 0.1 eV of the edge, that vertical distance falls to zero."]}, "run_times": {"this_property": ["r²SCAN single point with band energies, 6 runs (80 atoms, 12 k-points): from 22 s (bands at 10 k-points) to 8.5 min (bands at 320 k-points) on 16 vCPUs, summing to 25 min.", "BoltzTraP2, band interpolation and Boltzmann transport (80 atoms, 14 bands, 358 irreducible k-points): 7 s on 4 vCPUs (Intel Xeon).", "Together these used 6.6 vCPU-hours."]}}